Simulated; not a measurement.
{"formula": "CaCu4Ge", "space_group": "F-43m", "property": "electric field gradients and quadrupole couplings", "method": {"name": "r²SCAN", "program": "dft", "known_error": "In our tests on 74 crystals, 83 quadrupole couplings of various elements lay typically 10% from the measured ones, and within 25% four times in five, though small ones can be far off."}, "notes": ["The gradients are for atoms at rest. Vzz is the tensor's principal value of largest size. A coupling is the size of eQVzz/h, for the isotope's tabulated quadrupole moment Q (Stone, IAEA, INDC(NDS)-0833, 2021).", "The remaining notes are on the crystal's structure and ground state.", "In an intermetallic compound, boride, carbide or silicide of a transition metal, the gap in r²SCAN can be too wide as well as too narrow."], "structure": {"cell": {"a": 7.059}, "sites": [["Ca", "4a", 0, 0, 0], ["Cu", "16e", 0.6248, 0.6248, 0.6248], ["Ge", "4c", 0.25, 0.25, 0.25]], "relaxed_in": "r²SCAN", "starting_structure": "a calculated one from the Alexandria database"}, "values": {"sites": {"Ca": {"Vzz_1e21_V_per_m2": 0.0}, "Cu": {"Vzz_1e21_V_per_m2": -6.07, "asymmetry": 0.0, "Vzz_axis": "along ⟨111⟩", "isotope": "63Cu", "quadrupole_coupling_size_MHz": 32.3, "highest_NQR_line_MHz": 16.1}, "Ge": {"Vzz_1e21_V_per_m2": 0.0}}}, "ground_state": {"method": "r²SCAN", "program": "dft", "energy_above_hull_meV_per_atom": 135, "magnetic_order": "none"}, "notes_on_the_results": {"notes": ["Among the atoms of Cu, Vzz lies along 4 different directions.", "By Löwdin's projections, Cu's d orbitals hold 9.78 electrons, and dxy + dx²−y² − (dxz + dyz)/2 − dz² is +0.01, with z along the axis of Vzz. These counts move charge from anions to cations, so they compare only between sites with like neighbours, and to about 0.03 electron. A positive imbalance makes Vzz more positive, but uneven p orbitals, which aren't counted, often outweigh it."]}, "run_times": {"this_property": ["r²SCAN single point with electric field gradients (6 atoms, 432 k-points): 7 s on 4 vCPUs (AMD EPYC).", "r²SCAN single point (6 atoms, 432 k-points): 9 s on 4 vCPUs (Intel Xeon).", "Together these used 64 vCPU-seconds."]}}